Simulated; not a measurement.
{"formula": "Hf2CuGa3", "space_group": "R-3m", "property": "relaxed structure and formation energy", "method": {"name": "r²SCAN", "program": "dft", "known_error": "On alloys and other crystals with few anions or none in our tests, it missed measured formation enthalpies by 0.05 eV per atom and volumes by 1.5% on average. Its competing phases and elements may have used any of our builds. Put on one zero, their energies agreed within 0.13 meV per atom in nine of ten, but about one magnetic run in fifty ended in another state."}, "notes": ["A learned potential took the relaxation's first steps, and DFT finished it. No distortion of lower symmetry was looked for, except any that an order of spins or orbitals brings, so the crystal may be unstable against one.", "The values with spin–orbit coupling rest on a further run, with no atom moved. All the others leave it out.", "The hull is built from a list of measured and predicted phases of these elements, in the same method. Most of those were relaxed by a learned potential and then loosely by DFT, which in a few left the potential's cell as it was.", "In our tests the cohesive energies of 22 transition metals missed by 0.4 eV per atom on average, and a compound carries its elements' errors in proportion.", "The states at the Fermi level are averaged over about 0.1 eV.", "The formation energy is relative to hcp Hf, fcc Cu and α-Ga.", "This is the lowest state found from eight collinear starts."], "values": {"formation_energy_eV_per_atom": -0.449, "energy_above_hull_meV_per_atom": 40, "cohesive_energy_eV_per_atom": 4.64, "band_gap_eV": 0.0, "states_at_fermi_level_per_eV_per_atom": 0.51, "unenhanced_sommerfeld_coefficient_mJ_per_K2_per_mol_of_atoms": 1.21, "density_g_per_cm3": 10.9, "volume_Å3_per_atom": 15.99, "magnetic_order": "none", "formation_energy_with_spin_orbit_eV_per_atom": -0.449, "band_gap_with_spin_orbit_eV": 0.0, "states_at_fermi_level_with_spin_orbit_per_eV_per_atom": 0.52, "dimensions_of_bonding": 3, "is_polar": false, "nearest_neighbours_Å": {"Cu–Ga": 2.54, "Hf–Ga": 2.97}, "neighbours": {"Hf": "9 Ga (3 at 2.97 and 6 at 3.02 Å), 3 Cu at 3.04 Å and 4 Hf (1 at 3.09 and 3 at 3.17 Å)", "Cu": "6 Ga at 2.54 Å and 6 Hf at 3.04 Å [icosahedron]", "Ga": "2 Cu at 2.54 Å, 4 Ga at 2.60 Å and 6 Hf (2 at 2.97 and 4 at 3.02 Å) [icosahedron]"}, "lowest_mixture_of_other_formulas": [{"formula": "Hf2Ga3", "space_group": "Fdd2", "share_of_atoms": 0.556, "formation_energy_eV_per_atom": -0.561, "structure_is_from": "the Materials Project"}, {"formula": "HfCuGa", "space_group": "P6_3mc", "share_of_atoms": 0.3, "formation_energy_eV_per_atom": -0.467, "structure_is_from": "Alexandria"}, {"formula": "HfCu6Ga6", "space_group": "Immm", "share_of_atoms": 0.144, "formation_energy_eV_per_atom": -0.233, "structure_is_from": "Alexandria"}], "energy_above_that_mixture_meV_per_atom": 36}, "structure": {"cell": {"a": 5.194, "c": 12.318}, "sites": [["Hf", "6c", 0, 0, 0.3747], ["Cu", "3a", 0, 0, 0], ["Ga", "9d", 0.5, 0, 0.5]], "relaxed_in": "r²SCAN", "before_relaxation": {"source": "a guess, made by putting other elements into another crystal's structure, and relaxing or resizing it with learned potentials", "space_group": "R-3m", "cell": {"a": 5.223, "c": 12.217}, "sites": [["Hf", "6c", 0, 0, 0.3744], ["Cu", "3a", 0, 0, 0], ["Ga", "9d", 0.5, 0, 0.5]]}}, "notes_on_the_results": {"notes": ["The crystal lies 40 meV per atom above another structure of this formula, one from the Materials Project in space group Cm. That structure has a formation energy of −0.489 eV per atom and 16.4 Å³ per atom, and is listed with 6 atoms in its primitive cell. On its own mesh of k-points, that structure's gap is zero in r²SCAN.", "The relaxed crystal is itself among the listed phases, one built by analogy with a form of Hf₂CuAl₃."]}, "run_times": {"relaxation_and_ground_state": ["The learned potential PET-MAD, first guess at the structure, which DFT may not use (6 atoms): 10 s on 4 vCPUs (AMD EPYC).", "r²SCAN single point, 12 runs: from 7 s (6 atoms, 7×7×7 k-mesh, spin-polarised, light settings) to 1.8 min (6 atoms, 1,024 k-points, spin-polarised) on 4 vCPUs, summing to 6.7 min.", "r²SCAN single point, 2 runs (12 atoms, 200 k-points, spin-polarised, light settings): 16 to 30 s each on 16 vCPUs (Intel Xeon).", "r²SCAN relaxation (6 atoms, 432 k-points, 5 steps): 25 s on 4 vCPUs (Intel Xeon).", "r²SCAN single point with band energies (6 atoms, 8×8×8 k-mesh, bands at 247 k-points): 37 s on 4 vCPUs (Intel Xeon).", "r²SCAN single point with density of states (6 atoms, 6×6×6 k-mesh, 12×12×12 k-mesh for the density of states): 25 s on 4 vCPUs (Intel Xeon).", "r²SCAN+SOC single point with density of states (6 atoms, 6×6×6 k-mesh, 12×12×12 k-mesh for the density of states): 26 s on 16 vCPUs (Intel Xeon).", "Together these used 53 vCPU-minutes."]}}